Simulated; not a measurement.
{"formula": "Fr2KCrH6", "space_group": "Fm-3m", "property": "refractive index and optical absorption", "method": {"name": "r²SCAN by independent particles, moved to HSE06's gap, without excitons, local fields, phonons or spin–orbit coupling", "program": "dft", "known_error": "We have no test on magnets, and in our tests on 54 other crystals with direct gaps over 1.2 eV, it missed the refractive index measured below the gap by 3% on average."}, "notes": ["In a magnet one shift for all transitions is crude, and those within an ion's own shell, which colour many such crystals, are missing.", "HSE06 can open a false gap in a magnetic chalcogenide, pnictide or intermetallic compound of V, Cr, Fe, Co or Ni that is really a metal, or make a real gap far too wide: in one of our tests three times the measured one.", "The onsets share the error of HSE06's gap. In our tests on 44 magnetic insulators of 3d metals, HSE06 missed the measured gap, mostly an edge of absorption, by 0.7 eV on average, and was usually too wide.", "The remaining notes are on the crystal's structure and ground state.", "Nearly all the compounds of Fr from which the hull is built are copies of like elements' compounds, so a missing competing phase is likelier than usual.", "r²SCAN can choose the wrong magnetic order, or give one to a crystal that really has none."], "caution": "Some of these results are doubtful; see the notes after them.", "structure": {"cell": {"a": 9.049}, "sites": [["Fr", "8c", 0.25, 0.25, 0.25], ["K", "4a", 0, 0, 0], ["Cr", "4b", 0.5, 0.5, 0.5], ["H", "24e", 0.3045, 0, 0]], "relaxed_in": "r²SCAN", "starting_structure": "a guess, made by putting other elements into another crystal's structure, with its cell estimated from like compounds, by learned potentials and a fit to DFT's volumes"}, "values": {"refractive_index_at_long_wavelengths": 1.8, "electronic_permittivity": 3.23, "refractive_index_at_589_nm": 1.84, "abbe_number": 28, "onset_of_direct_absorption_at_1_per_μm_eV": 4.91, "onset_above_band_gap_eV": 0.27, "onset_of_direct_absorption_at_10_per_μm_eV": 5.38, "direct_absorption_at_589_nm_per_μm": 0, "efficiency_of_an_ideal_solar_cell_0.5_μm_thick_by_direct_absorption_percent": 0.0}, "ground_state": {"method": "r²SCAN", "program": "dft", "energy_above_hull_meV_per_atom": 0, "magnetic_order": "antiferromagnetic"}, "notes_on_the_results": {"notes": ["Every transition is moved up by 1.30 eV, which makes the least direct gap 4.64 eV, as in HSE06. That is also its band gap.", "The transition across r²SCAN's least direct gap is forbidden or nearly so: its Kane energy 2|p|²/m is under 0.01 eV. The first transition at that point whose mean Kane energy is 1 eV or more lies 0.59 eV higher.", "Some polarisation reaches 1 per μm at 4.82 eV, and at 5.16 eV all of them do, a spread of 0.33 eV. In between, the strongest absorption falls back to 0.75 per μm, at 5.12 eV.", "Up to 12 eV, the mean ε₂, smoothed by 0.1 eV, has peaks of 5.8 at 6.1 eV, 3.8 at 7.0 eV and 3.5 at 8.4 eV.", "The order of its spins splits polarisations that the given structure makes alike, so the spread of the onsets is unsure, and the birefringence may owe something to that order.", "The remaining notes are on the crystal's structure and ground state.", "Without a U, the gap in r²SCAN of a compound with moments on an open d shell can be several times too narrow."]}, "run_times": {"this_property": ["HSE06 single point with band energies (20 atoms, 16 k-points, bands at 2 k-points, spin-polarised): 32 s on 32 vCPUs (Intel Xeon).", "r²SCAN single point with independent-particle optics, 2 runs (20 atoms, 108 k-points, spin-polarised): 8 s (1 k-point for the optics, 46 empty bands) and 1.7 min (83 empty bands, k·p interpolation between the k-points) on 16 vCPUs (AMD EPYC).", "Together these used 46 vCPU-minutes."]}}